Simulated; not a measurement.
{"material": "amorphous Al₂O₃", "defect": "Ca in place of Al", "method": "These results are calculated by density functional theory, in the hybrid HSE06 unless a key names another functional. The film is modelled by 6 periodic cells, with no surface, which were chosen from 8 for a low energy and a wide gap. First the learned potential PET-MAD-S 1.6 quenched them from the melt at about 60 K/ps, with springs to keep hot anions from pairing. r²SCAN then aged each by keeping whichever of over 100 local disturbances lowered it, and r²SCAN+rVV10 relaxed it to zero stress. Plain r²SCAN then relaxed its atoms once more. Each site is a random Al atom of a cell. The film only relaxes about the defect, and isn't melted or annealed with it, so an impurity that was there during growth may be bonded otherwise. Our plane-wave PAW DFT code relaxed each charge at fixed volume and spin, first in r²SCAN (500 eV) from distorted starts and from the neighbouring charges' structures, and then in HSE06 (450 eV) from the best of those, at the k-point (¼, ¼, ¼), with Γ too for the band edges. Spin–orbit coupling and zero-point motion are left out. Charged cells have Kumagai and Oba's correction, and vertical levels that of Gake et al., both in our own code, with the film's dielectric constants from perturbation theory in r²SCAN, at Γ in one to three of its cells.", "known_error": "In our tests, mostly on vacancies, H and main-group guests in oxides and nitrides, a site's thermodynamic level in HSE06 moved by 0.05 eV in VASP at the same structures (root mean square), by 0.2 in a cell four times as large, and by 0.2 with 60% more starts, which moved a mean of six sites by 0.1. Most hardly moved, and a few by 1 eV or more. Those starts moved HSE06's vertical levels by 0.4 eV, and formation energies in both HSE06 and r²SCAN by 0.2, apart from two sites in Si₃N₄. Where we compared them, HSE06's gaps of such cells lay from about 1.5 eV under measured ones (SiO₂ and AlN) to about 1 over (Nb₂O₅), so whether a level near an edge is in a real film's gap isn't settled.", "check_against_measurements": "In HSE06, eleven vertical levels in amorphous oxides were 0.9 eV from measured absorption, photoemission and detrapping energies (root mean square), which misses our bar of 0.6, though an absorption also has the attraction that these leave out. The error in a change was 1.2 eV, against 2.1 for predicting none. HSE06's thermodynamic levels in two silicate glasses failed against redox potentials in melts: under 80% of pairs were in order, and changes were worse than predicting none. A melt compensates each charge and these cells don't, and the errors follow the defect's charge, by about 1 eV for each unit.", "definitions": "A level is the Fermi level at which two relaxed charges are equal in energy, whatever barrier lies between them. A vertical level keeps the atoms of its first charge, and has no attraction between electron and hole. Each method's edges are its own highest filled and lowest empty levels of the same cell with nothing added. They can be tail states, and they and the film's own traps can lie on the miscoordinated atoms that a fast quench leaves. U is the level at which a charge gains an electron less that at which it loses one. It is given only at sites where every carrier is on or beside the defect, and the spin on the Ca changes in both steps with no bond between anions made or broken, so its mean needn't be the difference of the mean levels. A carrier counts as spread if under about half of it lies in a sphere of 15 atoms' volume. So small a cell can't hold a shallow, hydrogen-like state. A state with no unpaired electron is spin-restricted. Each method has its own state of each charge, which is the lowest that it found, except that one with a spread carrier has to be 0.7 eV lower to count, and one with a carrier trapped elsewhere 0.5 eV. Charges that weren't tried can be lower, as the film itself can trap further carriers. A bond is any contact within 0.45 Å of the covalent radii's sum that no third atom bridges at over 80°. Formation energies have the Fermi level at the method's own valence edge, and exchange atoms with fcc Ca and fcc Al. They leave out what the glass itself gained, where undoing the defect shows a gain. If the Ca held all the change, its formal valence would be the charge plus 3. An atom's spin or share is that in its Voronoi cell.", "charges_tried": ["0", "−1"], "site": "4 of 6", "place_angstrom": [0.93, 5.05, 7.98], "bonds_of_the_Al_that_was_there_in_r2scan": "O at 1.75, O at 1.75, O at 1.76, O at 1.78 Å", "the_host_cells_atoms_by_number_of_bonds_in_r2scan": {"Al": {"4": 21, "5": 19, "6": 4}, "O": {"2": 3, "3": 55, "4": 8}}, "structure_before_relaxing_made_from_the_r2scan_host": {"lattice_angstrom": [[10.424, -0.027, -0.093], [-0.027, 10.313, 0.183], [-0.093, 0.183, 10.787]], "positions_angstrom": {"Al1": [9.85, 7.89, 7.23], "Al2": [8.38, 10.27, 3.46], "Al3": [8.18, 6.14, 5.24], "Al4": [5.69, 5.9, 3.45], "Al5": [1.79, 2.8, 6.66], "Al6": [2.08, 7.62, 9.2], "Al7": [0.08, 8.21, 1.06], "Al8": [9.79, 3.28, 1.02], "Al9": [8.71, 2.98, 4.95], "Al10": [10.12, 2.55, 9.22], "Al11": [8.47, 6.77, 2.45], "Al12": [10.08, 0.54, 0.66], "Al13": [3.24, 4.98, 10.33], "Al14": [7.33, 9.26, 1.21], "Al15": [2.07, 2.69, 1.3], "Al16": [3.7, 8.1, 3.71], "Al17": [0.57, 10.31, 8.27], "Al18": [4.55, 8.71, 7.82], "Al19": [1.11, 3.77, 4.0], "Al20": [7.0, 4.53, 1.14], "Al21": [7.27, 2.22, 7.83], "Al22": [0.56, 6.94, 4.16], "Al23": [3.09, 0.66, 7.78], "Al24": [1.94, 8.87, 6.0], "Al25": [5.42, 0.74, 9.89], "Al26": [2.8, 9.81, 0.2], "Al27": [8.32, 0.25, 6.35], "Al28": [4.83, 7.76, 10.85], "Al29": [5.78, 5.76, 9.36], "Al30": [1.36, 9.85, 2.83], "Al31": [8.49, 5.01, 8.98], "Al32": [4.83, 2.98, 2.82], "Al33": [5.96, 4.3, 5.68], "Al34": [7.58, 2.14, 2.01], "Al35": [8.29, 9.9, 9.42], "Al36": [4.92, 10.07, 2.38], "Al37": [0.58, 5.84, 0.12], "Al38": [6.44, 8.54, 5.09], "Al39": [7.16, 7.53, 7.83], "Al40": [3.32, 6.19, 6.44], "Al41": [2.79, 5.4, 2.52], "Al42": [4.75, 3.17, 8.2], "Al43": [2.83, 1.24, 3.98], "O44": [5.56, 4.17, 3.92], "O45": [1.97, 10.01, 4.57], "O46": [4.52, 1.31, 3.33], "O47": [7.72, 4.46, 5.35], "O48": [6.88, 5.97, 2.14], "O49": [10.33, 3.52, 5.09], "O50": [4.58, 10.24, 8.76], "O51": [5.96, 8.41, 6.79], "O52": [3.22, 9.2, 2.4], "O53": [8.24, 1.85, 3.64], "O54": [3.39, 2.39, 7.51], "O55": [9.81, 0.73, 9.14], "O56": [4.82, 5.53, 5.99], "O57": [9.09, 9.28, 0.43], "O58": [5.7, 8.5, 1.32], "O59": [8.51, 8.28, 8.72], "O60": [3.24, 8.37, 10.4], "O61": [0.69, 3.5, 2.28], "O62": [7.19, 5.14, 10.3], "O63": [3.4, 7.29, 7.88], "O64": [0.7, 7.7, 10.39], "O65": [2.95, 3.34, 10.73], "O66": [8.33, 1.98, 6.3], "O67": [3.35, 9.64, 6.79], "O68": [8.52, 3.22, 8.68], "O69": [0.81, 8.07, 2.81], "O70": [9.85, 5.92, 7.98], "O71": [3.28, 3.71, 2.51], "O72": [7.43, 0.41, 7.87], "O73": [9.67, 6.57, 1.18], "O74": [8.33, 7.39, 6.39], "O75": [7.07, 5.76, 8.03], "O76": [0.75, 3.31, 8.11], "O77": [4.43, 4.73, 8.86], "O78": [4.77, 5.8, 0.14], "O79": [2.07, 4.93, 6.65], "O80": [6.86, 10.19, 10.44], "O81": [9.73, 9.74, 6.96], "O82": [2.08, 0.24, 9.22], "O83": [9.32, 6.28, 3.92], "O84": [8.41, 3.87, 1.92], "O85": [2.13, 5.55, 0.95], "O86": [8.74, 1.76, 0.73], "O87": [8.11, 8.49, 2.66], "O88": [1.13, 9.77, 0.95], "O89": [5.97, 3.09, 6.9], "O90": [7.7, 9.79, 5.05], "O91": [1.84, 5.76, 9.33], "O92": [1.09, 8.53, 7.98], "O93": [2.3, 2.68, 4.87], "O94": [6.9, 0.36, 2.12], "O95": [0.58, 2.12, 0.19], "O96": [2.08, 1.26, 2.37], "O97": [9.89, 4.59, 10.34], "O98": [0.5, 7.74, 5.73], "O99": [5.18, 9.02, 3.98], "O100": [2.96, 7.53, 5.2], "O101": [1.43, 1.04, 6.93], "O102": [5.89, 2.27, 9.2], "O103": [5.72, 7.63, 9.23], "O104": [1.58, 5.5, 3.81], "O105": [10.02, 0.15, 2.51], "O106": [4.37, 0.39, 0.47], "O107": [6.69, 6.85, 4.54], "O108": [6.06, 3.04, 1.57], "O109": [4.11, 6.49, 2.99], "Ca110": [0.93, 5.05, 7.98]}}, "gap_in_hse06_ev": 5.44, "gap_in_r2scan_ev": 4.34, "levels": [{"charges": "0/−1", "above_valence_edge_in_hse06_ev": 1.1, "below_conduction_edge_in_hse06_ev": 4.34, "above_valence_edge_in_r2scan_ev": 0.28, "notes_on_hse06": ["Here a carrier lies mainly on the film's atoms beyond the defect's first neighbours at charge 0, in a trap that the film has anyway or that the defect made."]}], "states_in_hse06": [{"charge": "0", "unpaired_electrons": 1, "carriers": "some trapped elsewhere in the film", "lowest_of_the_charges_tried_at_fermi_levels": "below 1.10 eV", "formation_energy_in_r2scan_ev": 3.2, "bonds_of_the_added_Ca": "O at 2.21, O at 2.22, O at 2.22, O at 2.48, O at 2.50 Å", "atoms_with_most_spin": [{"atom": "O65", "spin": 0.85, "from_the_added_atom_angstrom": 4.8, "bonds": "Al at 1.85, Al at 1.88 Å"}, {"atom": "O71", "spin": 0.12, "from_the_added_atom_angstrom": 6.0, "bonds": "Al at 1.76, Al at 1.82, Al at 1.91 Å"}], "other_minima": [{"uncorrected_energy_over_this_in_hse06_ev": 0.33, "unpaired_electrons": 1}, {"uncorrected_energy_over_this_in_hse06_ev": 0.58, "unpaired_electrons": 1, "carriers": "on or beside the defect"}], "unpaired_electrons_tried_in_either_method": [1], "starts": {"HSE06": 3, "r²SCAN": 9}, "largest_force_ev_per_angstrom": 0.045, "relaxed_positions_of_atoms_that_moved_over_0.15_angstrom": {"Al1": [9.84, 8.21, 7.14], "Al4": [5.57, 5.92, 3.69], "Al5": [2.01, 2.83, 6.79], "Al8": [9.79, 3.24, 1.2], "Al10": [10.16, 2.71, 9.33], "Al13": [3.06, 5.14, 10.25], "Al15": [1.97, 2.64, 1.45], "Al17": [0.64, 10.51, 8.24], "Al19": [1.13, 3.82, 4.14], "Al20": [6.95, 4.51, 1.34], "Al31": [8.33, 4.95, 9.26], "Al37": [0.37, 5.84, -0.37], "Al39": [7.29, 7.44, 7.88], "Al41": [2.7, 5.43, 2.38], "O48": [6.79, 5.94, 2.3], "O49": [10.23, 3.81, 5.14], "O51": [6.09, 8.35, 6.84], "O54": [3.53, 2.31, 7.6], "O56": [4.94, 5.69, 5.7], "O59": [8.54, 8.51, 8.54], "O61": [0.67, 3.4, 2.47], "O62": [7.02, 5.09, 10.48], "O66": [8.25, 2.1, 6.24], "O67": [3.49, 9.56, 6.79], "O70": [9.6, 6.07, 8.83], "O71": [3.3, 3.71, 2.32], "O73": [9.5, 6.61, 1.04], "O74": [8.56, 7.1, 6.54], "O75": [6.98, 5.71, 8.17], "O76": [0.81, 3.15, 8.12], "O78": [4.61, 5.88, 0.14], "O79": [2.36, 4.69, 6.48], "O81": [9.8, 9.98, 6.83], "O85": [1.95, 5.46, 0.83], "O91": [1.78, 5.83, 9.2], "O97": [9.85, 4.34, 10.48], "O101": [1.64, 1.0, 6.84], "O107": [6.75, 7.0, 4.53], "Ca110": [0.34, 5.14, 7.29]}}, {"charge": "−1", "unpaired_electrons": 0, "lowest_of_the_charges_tried_at_fermi_levels": "above 1.10 eV", "formation_energy_in_r2scan_ev": 3.48, "correction_included_in_hse06_ev": 0.06, "bonds_of_the_added_Ca": "O at 2.19, O at 2.21, O at 2.21, O at 2.51, O at 2.52 Å", "unpaired_electrons_tried_in_either_method": [0], "starts": {"HSE06": 1, "r²SCAN": 7}, "largest_force_ev_per_angstrom": 0.022, "relaxed_positions_of_atoms_that_moved_over_0.15_angstrom": {"Al1": [9.84, 8.18, 7.17], "Al4": [5.56, 5.9, 3.72], "Al5": [2.01, 2.8, 6.76], "Al8": [9.8, 3.22, 1.17], "Al10": [10.19, 2.68, 9.31], "Al13": [3.08, 5.0, 10.27], "Al17": [0.64, 10.48, 8.25], "Al20": [6.95, 4.52, 1.34], "Al31": [8.36, 4.96, 9.26], "Al37": [0.44, 5.8, -0.39], "Al39": [7.28, 7.45, 7.9], "Al41": [2.7, 5.42, 2.39], "O48": [6.78, 5.93, 2.32], "O49": [10.24, 3.81, 5.09], "O54": [3.54, 2.29, 7.56], "O56": [4.96, 5.69, 5.7], "O59": [8.54, 8.5, 8.57], "O61": [0.69, 3.4, 2.41], "O62": [7.04, 5.09, 10.47], "O67": [3.49, 9.56, 6.79], "O70": [9.65, 6.06, 8.79], "O73": [9.45, 6.64, 1.06], "O74": [8.54, 7.12, 6.54], "O75": [7.01, 5.72, 8.18], "O76": [0.78, 3.13, 8.06], "O78": [4.63, 5.85, 0.14], "O79": [2.39, 4.68, 6.47], "O81": [9.79, 9.94, 6.84], "O85": [1.95, 5.48, 0.85], "O97": [9.85, 4.36, 10.47], "O101": [1.64, 0.96, 6.85], "O107": [6.75, 7.0, 4.54], "Ca110": [0.38, 5.13, 7.26]}}]}